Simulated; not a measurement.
{"formula": "HgMnI2", "space_group": "R-3m", "property": "band gap", "method": {"name": "HSE06, without phonons or spin–orbit coupling, but for the values that name the coupling", "program": "dft", "known_error": "We have no test on such magnets, and in our tests on 44 magnetic insulators of 3d metals HSE06 missed the measured gap by 0.7 eV on average."}, "notes": ["Whether the gap is direct is judged in the zone of the magnetic cell, which is twice as large as the crystal's primitive cell and folds its bands.", "Excitations within a partly filled d shell can absorb light far below this gap.", "That is with the moments along c, and is only an estimate, since a magnet's band edges may be other states in the two methods.", "The remaining notes are on the crystal's structure and ground state.", "r²SCAN+U+rVV10 can choose the wrong magnetic order, or give one to a crystal that really has none."], "caution": "The crystal's structure or ground state is in some doubt; see the notes after the results.", "values": {"band_gap_eV": 2.81, "gap_type": "indirect", "least_direct_gap_eV": 3.06, "band_gap_with_spin_orbit_eV": 2.63, "sizes_of_the_largest_moments_within_atomic_spheres_μB": {"Mn": 4.62}}, "structure": {"cell": {"a": 4.092, "c": 28.787}, "sites": [["Hg", "3a", 0, 0, 0], ["Mn", "3b", 0, 0, 0.5], ["I", "6c", 0, 0, 0.2254]], "relaxed_in": "r²SCAN+U+rVV10 (U = 1.7 eV on Mn)", "starting_structure": "a calculated one from the Alexandria database"}, "ground_state": {"method": "r²SCAN+U+rVV10", "program": "dft", "energy_above_hull_meV_per_atom": 82, "band_gap_eV": 2.59, "band_gap_with_spin_orbit_eV": 2.41, "magnetic_order": "antiferromagnetic"}, "notes_on_the_results": {"notes": ["The gap with spin–orbit coupling is HSE06's, less the 0.18 eV that the coupling takes from the gap in r²SCAN+U+rVV10 on this structure.", "The remaining notes are on the crystal's structure and ground state.", "The crystal's strongest bonds, judged by their lengths, formed layers before its relaxation, and now form a three-dimensional network."]}, "run_times": {"this_property": ["HSE06 single point with band energies (8 atoms, 25 k-points, bands at 5 k-points, spin-polarised): 19 s on 16 vCPUs (AMD EPYC).", "PBEsol+U single point (8 atoms, 16 k-points, spin-polarised): 6 s on 4 vCPUs (Intel Xeon).", "HSE06 single point (8 atoms, 25 k-points, spin-polarised): 18 s on 16 vCPUs (Intel Xeon).", "Together these used 10 vCPU-minutes."]}}